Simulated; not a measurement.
{"formula": "MgFe3(PO4)3", "space_group": "P1", "property": "band gap", "method": {"name": "HSE06, without phonons or spin–orbit coupling", "program": "dft", "known_error": "In our tests on 44 magnetic insulators of 3d metals, HSE06 missed the measured gap, mostly an edge of absorption, by 0.7 eV on average, and was usually too wide."}, "notes": ["Whether the gap is direct is judged in the zone of the magnetic cell, which is twice as large as the crystal's primitive cell and folds its bands.", "The remaining notes are on the crystal's structure and ground state.", "r²SCAN+U can choose the wrong magnetic order, or give one to a crystal that really has none."], "caution": "The crystal's structure or ground state is in some doubt; see the notes after the results.", "structure": {"cell": {"a": 5.348, "b": 5.312, "c": 10.652, "alpha": 88.58, "beta": 86.56, "gamma": 59.49}, "sites": [["Mg", "1a", -0.028, -0.0059, 0.0699], ["Fe", "1a", -0.0058, 0.5391, 0.3363], ["Fe", "1a", 0.5027, -0.0348, 0.6663], ["Fe", "1a", 0.5063, 0.5059, -0.0793], ["P", "1a", 0.4729, 0.0077, 0.1519], ["P", "1a", 0.4637, 0.5193, 0.5031], ["P", "1a", 1.0212, 0.4855, 0.8663], ["O", "1a", 0.0634, 0.7188, 0.9301], ["O", "1a", 0.3179, 0.2852, 0.8009], ["O", "1a", 0.2123, 0.1818, 0.2456], ["O", "1a", 0.2603, 0.6302, 0.3906], ["O", "1a", 0.3994, 0.8049, 0.085], ["O", "1a", 0.3275, 0.738, 0.6108], ["O", "1a", 0.5293, 0.2124, 0.5349], ["O", "1a", 0.5331, 0.2051, 0.0648], ["O", "1a", 0.7537, 0.6272, 0.7859], ["O", "1a", 0.7748, 0.8312, 0.2137], ["O", "1a", 0.7505, 0.5095, 0.4561], ["O", "1a", 0.9362, 0.3226, 0.9661]], "relaxed_in": "r²SCAN+U (U = 2.5 eV on Fe)", "starting_structure": "a calculated one from the Materials Project"}, "values": {"band_gap_eV": 1.5, "gap_type": "indirect, but nearly direct", "least_direct_gap_eV": 1.53, "sizes_of_the_largest_moments_within_atomic_spheres_μB": {"Fe": 3.85, "O": 0.14}}, "ground_state": {"method": "r²SCAN+U", "program": "dft", "energy_above_hull_meV_per_atom": 89, "band_gap_eV": 0.92, "magnetic_order": "antiferromagnetic"}, "notes_on_the_results": {"notes": ["The remaining notes are on the crystal's structure and ground state.", "The crystal's relaxation moved far from the starting structure."]}, "run_times": {"this_property": ["HSE06 single point with band energies (38 atoms, 16 k-points, bands at 6 k-points, spin-polarised): 2.0 min on 32 vCPUs (AMD EPYC)."]}}